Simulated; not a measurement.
{"property": "hyperfine couplings of a paramagnetic defect, as ESR and ENDOR would see them", "host": "rutile GeO₂", "formula": "GeO2", "defect": "F on a site of O next to a vacancy of O", "symbol": "F_O–v_O", "charge": 0, "spin_S": "1/2", "method": "Every coupling is calculated by DFT, and not measured, in the plane-wave PAW program VASP 6.6.1 (a patched build), with the tensors as in Szász, Hornos, Marsman and Gali (Phys. Rev. B 88, 075202). Each is under its method's name: the screened hybrid HSE06; DD-PBE0, an unscreened hybrid with a share of 1/ε∞ = 0.249 of exact exchange (with ε∞ from r²SCAN in our DFT code); the meta-GGA r²SCAN; or the GGA PBEsol. With less exact exchange a trapped carrier tends to spread further. The cell has 144 sites, on r²SCAN's lattice from our DFT code, with one mean-value k-point, a cutoff of 400 eV and the PAW files F, Ge_d_GW and O. The starting structure and the spin came from an earlier search over sites, shapes and spins, in r²SCAN and HSE06 in our DFT code. HSE06 relaxed it at that spin, aiming at forces under 0.05 eV/Å. Each method was then made self-consistent at that one structure and spin, from HSE06's orbitals. To show the one k-point's error, which is probably smaller in the hybrids, PBEsol was also run on a 2×2×2 Monkhorst–Pack mesh. The contact term includes VASP's perturbative term for the core's polarisation at F and O, which VASP finds with a GGA's potential in every method. It leaves out the frozen core's polarisation at Ge. The calculation is scalar-relativistic, with no spin–orbit coupling, and so has no g shift and no orbital term. It has no vibrations either. Nuclear spins, moments and abundances are from EasySpin's table, after Stone (IAEA INDC(NDS)-0658 and 0650).", "lab_check": "For nuclei other than transition-metal guests' own, the method passed its check against 73 measured couplings of 45 centres: HSE06's median error in a coupling's size was 7%, with 65 within 30%. DD-PBE0's was 7%, r²SCAN's 10% and PBEsol's 19%. HSE06's median error in 16 measured quadrupole couplings' sizes was 8%, and 58 of 71 centres had the point group of their source's model. Signs weren't checked, and many of the measured values were read from abstracts or from others' tables. Another 8 measured centres have no finished calculation.", "known_error": "In tests in HSE06 on a few centres, the largest coupling of the atom with the most spin changed by up to 7% in a cell twice as large (5 centres, in SiC, AlN, Si₃N₄ and HfO₂), by up to 3% with a higher cutoff and finer grids (9 centres), and by under 1% when relaxed further (10). In the first two of those tests, weaker couplings changed by up to 11% and 6%. All of those were at the Γ point. For five more centres in smaller cells of InGaZnO₄, In₂O₃ and ZnO, three of them at a mean-value point, the higher cutoff and finer grids changed none by over 4%. In narrower gaps the spin reaches further, and the errors are larger: for Se⁺ in Si, in PBEsol, 512 sites on a mesh changed the nearest Si's coupling by about 20%, and a weaker one by over a factor of two. Each PAW file was tested on a few small radicals or free ions, against all-electron X2C in PySCF in the same functional, with the coupling's operator by our own code. Each isotope below has VASP's error in a for the worst test with s-like spin, and for the worst with pure p or d spin, whose a comes from polarisation alone, where there was such a test. Those errors are percentages of the all-electron HSE06 value, and a positive one lies on the side away from zero. With p or d spin, much of r²SCAN's and PBEsol's difference from HSE06 in a is this error in the core's treatment, so b and the atoms' spins compare the functionals more fairly. The field gradients weren't tested in that way. Quadrupole couplings of B, Zn, Ga, Ge and In may be somewhat off. Searching 61 defects again, with three times the random moves, found a lower state at 7 of their 183 stable charges (4%).", "definitions": "Couplings are for H = S·A·I, with the state's whole spin S, and include the sign of the isotope's magnetic moment. The isotropic part a is the contact term. The axial part b is half of the dipolar principal value of largest size, so an axial tensor has a + 2b along its axis and a − b across it. At g = 2, 28.0 MHz splits a line by 1 mT. Vzz is the electric field gradient's principal value of largest size, and η is |Vxx − Vyy|/|Vzz|. In the methods other than HSE06, b and Vzz are from the principal values whose axes lie nearest to HSE06's. An atom's spin is the net spin, in electrons, of all the space that is nearer to it than to any other atom, so a vacancy's is shared among its neighbours. The parts by angular momentum are those within its PAW sphere, which misses much of a diffuse orbital and can take in some of a neighbour's. Places are in Å from the defect's middle. They and the axes are in the Cartesian frame of the primitive cell below. A small v is a vacancy.", "structure_in_HSE06": {"in_words": "One F lies on a 3-fold site of O, with 3 Ge at 1.82 to 2.19 Å. A 3-fold site of O is empty, 2.65 Å from the F.", "atoms_as_element_x_y_z_spin": ["F -0.94 0.94 0.00 0.03", "Ge 0.24 -0.24 1.42 0.27", "Ge 0.24 -0.24 -1.42 0.27", "Ge -2.22 2.22 0.00 0.00", "Ge 2.41 -2.41 0.00 0.00", "O -3.00 1.29 1.43 0.00", "O -1.29 3.00 1.43 0.00", "O -3.00 1.29 -1.43 0.00", "O -1.29 3.00 -1.43 0.00", "O 1.40 -3.09 -1.40 0.00", "O 3.09 -1.40 -1.40 0.00", "O 1.41 -3.09 1.40 0.00", "O 3.09 -1.40 1.40 0.00"]}, "spin_on_all_atoms_by_element": {"HSE06": {"F": 0.03, "Ge": 0.58, "O": 0.39}, "DD-PBE0": {"F": 0.03, "Ge": 0.57, "O": 0.4}, "r²SCAN": {"F": 0.03, "Ge": 0.57, "O": 0.4}, "PBEsol": {"F": 0.04, "Ge": 0.54, "O": 0.43}, "PBEsol on the mesh": {"F": 0.03, "Ge": 0.54, "O": 0.42}}, "isotopes": {"¹⁹F": {"I": "1/2", "γ/2π_MHz/T": 40.078, "natural_abundance_percent": 100.0, "tests_on_radicals": {"with s-like spin": {"all_electron_a_in_HSE06_MHz": 999, "VASP's_error_percent": {"HSE06": -1, "r²SCAN": 7, "PBEsol": 0}}, "with pure p spin": {"all_electron_a_in_HSE06_MHz": 153, "VASP's_error_percent": {"HSE06": 32, "r²SCAN": 205, "PBEsol": 59}}, "VASP's_error_in_b_in_HSE06_percent": 1}}, "⁷³Ge": {"I": "9/2", "γ/2π_MHz/T": -1.49, "Q_barn": -0.19, "natural_abundance_percent": 7.73, "tests_on_radicals": {"with s-like spin": {"all_electron_a_in_HSE06_MHz": -209, "VASP's_error_percent": {"HSE06": -3, "r²SCAN": -4, "PBEsol": 0}}, "with pure p spin": {"all_electron_a_in_HSE06_MHz": -60.2, "VASP's_error_percent": {"HSE06": -12, "r²SCAN": -18, "PBEsol": 1}}, "VASP's_error_in_b_in_HSE06_percent": -1}}, "¹⁷O": {"I": "5/2", "γ/2π_MHz/T": -5.774, "Q_barn": -0.0256, "natural_abundance_percent": 0.038, "tests_on_radicals": {"with s-like spin": {"all_electron_a_in_HSE06_MHz": -275, "VASP's_error_percent": {"HSE06": 3, "r²SCAN": 15, "PBEsol": 6}}, "with pure p spin": {"all_electron_a_in_HSE06_MHz": -58.8, "VASP's_error_percent": {"HSE06": 5, "r²SCAN": 69, "PBEsol": 19}}, "VASP's_error_in_b_in_HSE06_percent": 2}}}, "about_the_shells": "No symmetry was imposed on the runs. The approximate point group has those of the crystal's operations that keep the nearby atoms within 0.07 Å (0.2 Å in a flexible network, if its bonds match), and the main spins and their couplings within 15%, in HSE06 or on a mesh if one was run. Spins and tensors are averaged over it, since the supercell and its k-point often have less symmetry than the defect. Where they split like nuclei by more than that, the group found is too low. A shell is the nuclei of one element that lie about as far from the defect's middle and whose principal values match within about 5% of the largest, by symmetry or by chance. Its values are their mean, and its place, neighbours and axis are those of one of them. Only the defect's own atoms, those with the most spin and the most strongly coupled are given, and none that lies nearly as close to the defect's image in the next cell. The values are for one frozen structure, whose spin can be gathered on fewer atoms than ESR finds. A real centre that hops or tunnels between like distortions shows their average, and one on another of the host's sites may differ.", "approximate_point_group": "C2v", "shells": [{"nucleus": "¹⁹F", "count": 1, "role": "the defect's own", "place_Å": "-0.94 0.94 0.00", "from_the_nearest_atom_with_the_most_spin_Å": 2.18, "neighbours": "1 Ge at 1.82 Å", "spin_on_each_atom": {"HSE06": 0.031, "DD-PBE0": 0.031, "r²SCAN": 0.03, "PBEsol": 0.035, "PBEsol on the mesh": 0.034}, "spin_in_its_sphere_in_HSE06": {"p": 0.023}, "isotropic_a_MHz": {"HSE06": -23.3, "DD-PBE0": -23.2, "PBEsol": -20.3, "PBEsol on the mesh": -17.9}, "core's_part_of_a_in_HSE06_MHz": -39.0, "axial_b_MHz": {"HSE06": 57.6, "DD-PBE0": 57.9, "r²SCAN": 56.0, "PBEsol": 60.3, "PBEsol on the mesh": 57.7}, "principal_values_in_HSE06_MHz": [91.9, -82.0, -79.8], "axis_of_b_in_HSE06": "0.00 0.00 1.00"}, {"nucleus": "⁷³Ge", "count": 2, "role": "the one with the most spin in HSE06", "place_Å": "0.24 -0.24 -1.42", "neighbours": "4 O at 1.87 to 1.99 Å", "spin_on_each_atom": {"HSE06": 0.272, "DD-PBE0": 0.271, "r²SCAN": 0.266, "PBEsol": 0.241, "PBEsol on the mesh": 0.227}, "spin_in_its_sphere_in_HSE06": {"s": 0.226, "p": 0.039, "d": 0.002}, "isotropic_a_MHz": {"HSE06": -835, "DD-PBE0": -838, "r²SCAN": -800, "PBEsol": -725, "PBEsol on the mesh": -682}, "axial_b_MHz": {"HSE06": -4.46, "DD-PBE0": -4.44, "r²SCAN": -4.6, "PBEsol": -3.54, "PBEsol on the mesh": -3.34}, "principal_values_in_HSE06_MHz": [-844, -831, -831], "axis_of_b_in_HSE06": "0.37 -0.37 0.86", "quadrupole_coupling_eQVzz/h_MHz": {"HSE06": 54.9, "DD-PBE0": 54.9, "r²SCAN": 53.2, "PBEsol": 46.4, "PBEsol on the mesh": 45.9}, "η_in_HSE06": 0.47}, {"nucleus": "¹⁷O", "count": 4, "place_Å": "-1.32 -1.48 -1.43", "from_the_nearest_atom_with_the_most_spin_Å": 1.99, "neighbours": "3 Ge at 1.84 to 1.99 Å", "spin_on_each_atom": {"HSE06": 0.048, "DD-PBE0": 0.048, "r²SCAN": 0.048, "PBEsol": 0.048, "PBEsol on the mesh": 0.045}, "spin_in_its_sphere_in_HSE06": {"s": 0.008, "p": 0.035}, "isotropic_a_MHz": {"HSE06": -70.0, "DD-PBE0": -70.2, "r²SCAN": -70.3, "PBEsol": -64.7, "PBEsol on the mesh": -62.2}, "core's_part_of_a_in_HSE06_MHz": 4.88, "axial_b_MHz": {"HSE06": -7.38, "DD-PBE0": -7.43, "r²SCAN": -7.37, "PBEsol": -6.85, "PBEsol on the mesh": -6.56}, "principal_values_in_HSE06_MHz": [-84.8, -62.9, -62.4], "axis_of_b_in_HSE06": "0.86 0.50 0.03", "quadrupole_coupling_eQVzz/h_MHz": {"HSE06": 7.5, "DD-PBE0": 7.49, "r²SCAN": 7.36, "PBEsol": 7.31, "PBEsol on the mesh": 7.33}, "η_in_HSE06": 0.16}, {"nucleus": "¹⁷O", "count": 2, "place_Å": "0.98 -0.98 2.97", "from_the_nearest_atom_with_the_most_spin_Å": 1.87, "neighbours": "3 Ge at 1.85 to 1.87 Å", "spin_on_each_atom": {"HSE06": 0.052, "DD-PBE0": 0.052, "r²SCAN": 0.051, "PBEsol": 0.049, "PBEsol on the mesh": 0.045}, "spin_in_its_sphere_in_HSE06": {"s": 0.006, "p": 0.04}, "isotropic_a_MHz": {"HSE06": -56.5, "DD-PBE0": -56.6, "r²SCAN": -57.0, "PBEsol": -50.7, "PBEsol on the mesh": -50.5}, "core's_part_of_a_in_HSE06_MHz": 6.02, "axial_b_MHz": {"HSE06": -8.48, "DD-PBE0": -8.54, "r²SCAN": -8.3, "PBEsol": -7.5, "PBEsol on the mesh": -6.83}, "principal_values_in_HSE06_MHz": [-73.4, -48.1, -47.9], "axis_of_b_in_HSE06": "0.29 -0.29 0.91", "quadrupole_coupling_eQVzz/h_MHz": {"HSE06": 7.42, "DD-PBE0": 7.4, "r²SCAN": 7.25, "PBEsol": 7.26, "PBEsol on the mesh": 7.29}, "η_in_HSE06": 0.27}, {"nucleus": "¹⁷O", "count": 2, "place_Å": "-0.73 0.73 2.84", "from_the_nearest_atom_with_the_most_spin_Å": 1.98, "neighbours": "3 Ge at 1.87 to 1.98 Å", "spin_on_each_atom": {"HSE06": 0.011, "DD-PBE0": 0.011, "r²SCAN": 0.01, "PBEsol": 0.012, "PBEsol on the mesh": 0.011}, "spin_in_its_sphere_in_HSE06": {"s": 0.002, "p": 0.008}, "isotropic_a_MHz": {"HSE06": -16.7, "DD-PBE0": -16.8, "r²SCAN": -15.8, "PBEsol": -18.8, "PBEsol on the mesh": -20.0}, "core's_part_of_a_in_HSE06_MHz": 1.0, "axial_b_MHz": {"HSE06": -1.89, "DD-PBE0": -1.93, "r²SCAN": -1.64, "PBEsol": -1.79, "PBEsol on the mesh": -1.55}, "principal_values_in_HSE06_MHz": [-20.5, -14.8, -14.8], "axis_of_b_in_HSE06": "-0.46 0.46 0.76", "quadrupole_coupling_eQVzz/h_MHz": {"HSE06": 8.21, "DD-PBE0": 8.2, "r²SCAN": 8.05, "PBEsol": 7.97, "PBEsol on the mesh": 7.97}, "η_in_HSE06": 0.16}, {"nucleus": "¹⁷O", "count": 4, "place_Å": "-3.01 -3.17 -1.44", "from_the_nearest_atom_with_the_most_spin_Å": 4.37, "neighbours": "3 Ge at 1.88 to 1.89 Å", "spin_on_each_atom": {"HSE06": 0.005, "DD-PBE0": 0.005, "r²SCAN": 0.005, "PBEsol": 0.006, "PBEsol on the mesh": 0.006}, "spin_in_its_sphere_in_HSE06": {"s": 0.001, "p": 0.003}, "isotropic_a_MHz": {"HSE06": -7.74, "DD-PBE0": -7.74, "r²SCAN": -8.79, "PBEsol": -9.72, "PBEsol on the mesh": -11.0}, "core's_part_of_a_in_HSE06_MHz": 0.46, "axial_b_MHz": {"HSE06": -0.82, "DD-PBE0": -0.82, "r²SCAN": -0.87, "PBEsol": -0.93, "PBEsol on the mesh": -0.92}, "principal_values_in_HSE06_MHz": [-9.38, -6.94, -6.9], "axis_of_b_in_HSE06": "0.63 0.74 -0.26", "quadrupole_coupling_eQVzz/h_MHz": {"HSE06": 7.83, "DD-PBE0": 7.82, "r²SCAN": 7.65, "PBEsol": 7.62, "PBEsol on the mesh": 7.63}, "η_in_HSE06": 0.06}, {"nucleus": "¹⁷O", "count": 2, "place_Å": "0.93 -0.93 5.75", "from_the_nearest_atom_with_the_most_spin_Å": 4.44, "neighbours": "3 Ge at 1.87 to 1.92 Å", "spin_on_each_atom": {"HSE06": 0.003, "DD-PBE0": 0.003, "r²SCAN": 0.004, "PBEsol": 0.004, "PBEsol on the mesh": 0.004}, "spin_in_its_sphere_in_HSE06": {"p": 0.002}, "isotropic_a_MHz": {"PBEsol": -4.91, "PBEsol on the mesh": -8.12}, "core's_part_of_a_in_HSE06_MHz": 0.33, "axial_b_MHz": {"HSE06": -0.52, "DD-PBE0": -0.53, "r²SCAN": -0.58, "PBEsol": -0.62, "PBEsol on the mesh": -0.46}, "principal_values_in_HSE06_MHz": [-4.65, -3.08, -3.08], "axis_of_b_in_HSE06": "0.22 -0.22 0.95", "quadrupole_coupling_eQVzz/h_MHz": {"HSE06": 7.9, "DD-PBE0": 7.89, "r²SCAN": 7.73, "PBEsol": 7.69, "PBEsol on the mesh": 7.68}, "η_in_HSE06": 0.13}, {"nucleus": "¹⁷O", "count": 4, "place_Å": "1.43 1.29 -4.31", "from_the_nearest_atom_with_the_most_spin_Å": 3.48, "neighbours": "3 Ge at 1.87 to 1.92 Å", "spin_on_each_atom": {"HSE06": 0.001, "DD-PBE0": 0.001, "r²SCAN": 0.001, "PBEsol": 0.001, "PBEsol on the mesh": 0.001}, "isotropic_a_MHz": {"PBEsol": -4.05, "PBEsol on the mesh": -6.1}, "core's_part_of_a_in_HSE06_MHz": -0.03, "axial_b_MHz": {"HSE06": -0.22, "DD-PBE0": -0.22, "r²SCAN": -0.22, "PBEsol": -0.22, "PBEsol on the mesh": -0.18}, "principal_values_in_HSE06_MHz": [-2.9, -2.3, -2.17], "axis_of_b_in_HSE06": "-0.30 -0.59 0.75", "quadrupole_coupling_eQVzz/h_MHz": {"HSE06": 7.97, "DD-PBE0": 7.96, "r²SCAN": 7.79, "PBEsol": 7.75, "PBEsol on the mesh": 7.77}, "η_in_HSE06": 0.06}], "agreement_between_methods": {"about": "Each is against HSE06. The overlap is 1 − Σ|s − s′|/Σ(|s| + |s′|) over all atoms, and is 1 where their spins are the same. The counts and the mean are over the shells above that have a principal value of 5 MHz or more in HSE06, and the mean is of the changes' sizes, in the principal value whose axis lies nearest to that of HSE06's largest. DD-PBE0 has nearly HSE06's share of exact exchange in this host, so their agreement is little test.", "DD-PBE0": {"overlap_of_the_atoms'_spins": 1.0, "shells_with_the_same_sign_of_a": "6 of 6", "same_strongest_shell": true, "mean_change_in_the_largest_principal_value_percent": 0}, "r²SCAN": {"overlap_of_the_atoms'_spins": 0.98, "shells_with_the_same_sign_of_a": "5 of 6", "same_strongest_shell": true, "mean_change_in_the_largest_principal_value_percent": 8}, "PBEsol": {"overlap_of_the_atoms'_spins": 0.93, "shells_with_the_same_sign_of_a": "6 of 6", "same_strongest_shell": true, "mean_change_in_the_largest_principal_value_percent": 12}}, "host_crystal": {"space_group": "P4_2/mnm", "primitive_cell_Å": ["0.0000 0.0000 2.8701", "4.4116 0.0000 0.0000", "0.0000 4.4116 0.0000"], "supercell_matrix": [[3, 0, 2], [-3, 2, 0], [-3, 0, 2]], "nearest_image_Å": 12.3}, "run_times": ["a rough start in PBEsol or PBEsol+U, an HSE06 relaxation, and the couplings in HSE06 and then in the three other methods, and in PBEsol on a mesh, in VASP (143 atoms): 8,324 s on 16 vCPUs (Intel Xeon)."]}